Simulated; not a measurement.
{"formula": "Cu3VSe4", "space_group": "P-43m", "property": "Bader charges", "method": {"name": "r²SCAN, with Bader's analysis of the density", "program": "our DFT code", "known_error": "In our tests on over 100 crystals, our DFT code's and VASP's mean charges of an element differed by 0.01 e in the median, and by about 0.3 e at most, in perchlorates, where our DFT code's match a calculation with all the electrons."}, "notes": ["A Bader charge is not an oxidation state: in a salt it's usually smaller, and in an alloy it also counts how the atoms share the space.", "Our own script averages the atoms' charges, and gives any maximum of the density on a bond between two like atoms of a non-metal or metalloid to those atoms.", "The remaining notes are on the crystal's structure and ground state.", "r²SCAN puts Cu's and Ag's filled d levels too high, so such a compound's gap is typically 0.6 to 1.1 eV too narrow, and can close."], "values": {"mean_charges_e": {"Cu": 0.39, "V": 1.36, "Se": -0.63}, "mean_basin_volumes_Å3": {"Cu": 14.5, "V": 10.1, "Se": 30.1}}, "structure": {"cell": {"a": 5.582}, "sites": [["Cu", "3c", 0, 0.5, 0.5], ["V", "1b", 0.5, 0.5, 0.5], ["Se", "4e", 0.2572, 0.2572, 0.2572]], "relaxed_in": "r²SCAN", "starting_structure": "a calculated one from the Materials Project"}, "ground_state": {"method": "r²SCAN", "program": "our DFT code", "energy_above_hull_meV_per_atom": 0, "magnetic_order": "none"}, "run_times": {"this_property": ["Our DFT code, r²SCAN single point with Bader charges (8 atoms, 256 k-points): 7 s on 4 vCPUs (AMD EPYC)."]}}